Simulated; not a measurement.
{"formula": "Ba3InB9O18", "space_group": "P6_3/m", "property": "infrared spectrum", "method": {"name": "r²SCAN, from the harmonic vibrations at Γ and the Born charges", "program": "dft", "known_error": "In our tests of r²SCAN on 200 measured infrared and Raman lines of 41 crystals, half of the frequencies were within 1.6% and nine in ten within 7%, soft ones worst, but no intensity was compared with a measurement."}, "notes": ["By symmetry, the optical modes are 16Ag + 13E1g + 17E2g, seen in Raman spectra alone; 14Au + 17E1u, seen in infrared spectra alone; and 14Bg + 17Bu + 14E2u, seen in neither.", "Only a few kinds of bond are examined in naming a mode's motion, so it may also stretch others.", "The lines are at their harmonic, transverse frequencies, and a negative one is imaginary. Stability away from Γ wasn't calculated. Intensities are areas, averaged over directions and for a mole of the formula as it's written. A relative one has the largest as 100, and is null where symmetry forbids the line. Brackets give the direction of the field that is absorbed. Only the main shares of the kinetic energy are given.", "The remaining notes are on the crystal's structure and ground state.", "The gap in r²SCAN is typically 20 to 30% too narrow, by our tests."], "caution": "Some of these results are doubtful; see the notes after them.", "values": {"infrared_active_lines": 31, "strongest_line_cm-1": null, "as_calculated_for_the_unstable_structure": {"strongest_line_cm-1": 1404, "its_intensity_km_per_mol": 9220, "total_intensity_km_per_mol": 25125, "highest_polar_longitudinal_frequency_cm-1": 1526, "lines": [{"frequency_cm-1": -34, "symmetry": "Au (∥ c)", "relative_intensity": 1, "raman_active": false, "kinetic_energy": "Ba 83%"}, {"frequency_cm-1": 34, "symmetry": "Bg", "relative_intensity": null, "raman_active": false, "kinetic_energy": "Ba 98%"}, {"frequency_cm-1": 41, "symmetry": "E2g", "relative_intensity": null, "raman_active": true, "kinetic_energy": "Ba 68%, O 24%"}, {"frequency_cm-1": 43, "symmetry": "E2u", "relative_intensity": null, "raman_active": false, "kinetic_energy": "O 34%, Ba 32%, In 23%"}, {"frequency_cm-1": 69, "symmetry": "Bg", "relative_intensity": null, "raman_active": false, "kinetic_energy": "Ba 81%"}, {"frequency_cm-1": 70, "symmetry": "E1g", "relative_intensity": null, "raman_active": true, "kinetic_energy": "Ba 72%, O 22%"}, {"frequency_cm-1": 78, "symmetry": "E1u (⊥ c)", "relative_intensity": 0, "raman_active": false, "kinetic_energy": "Ba 40%, O 32%, In 18%"}, {"frequency_cm-1": 83, "symmetry": "Bu", "relative_intensity": null, "raman_active": false, "kinetic_energy": "O 39%, In 36%"}, {"frequency_cm-1": 90, "symmetry": "E2g", "relative_intensity": null, "raman_active": true, "kinetic_energy": "Ba 58%, O 34%"}, {"frequency_cm-1": 93, "symmetry": "Au (∥ c)", "relative_intensity": 1, "raman_active": false, "kinetic_energy": "Ba 62%, O 19%"}, {"frequency_cm-1": 98, "symmetry": "E2u", "relative_intensity": null, "raman_active": false, "kinetic_energy": "Ba 61%, O 22%"}, {"frequency_cm-1": 110, "symmetry": "E1u (⊥ c)", "relative_intensity": 1, "raman_active": false, "kinetic_energy": "Ba 84%"}, {"frequency_cm-1": 115, "symmetry": "E1g", "relative_intensity": null, "raman_active": true, "kinetic_energy": "O 65%, Ba 22%"}, {"frequency_cm-1": 118, "symmetry": "E2u", "relative_intensity": null, "raman_active": false, "kinetic_energy": "O 76%", "motion": "turns B₃O₆ groups"}, {"frequency_cm-1": 121, "symmetry": "Ag", "relative_intensity": null, "raman_active": true, "kinetic_energy": "Ba 97%"}, {"frequency_cm-1": 125, "symmetry": "E2g", "relative_intensity": null, "raman_active": true, "kinetic_energy": "O 46%, Ba 43%"}, {"frequency_cm-1": 128, "symmetry": "Bu", "relative_intensity": null, "raman_active": false, "kinetic_energy": "Ba 80%"}, {"frequency_cm-1": 129, "symmetry": "E1u (⊥ c)", "relative_intensity": 1, "raman_active": false, "kinetic_energy": "O 77%", "motion": "turns B₃O₆ groups"}, {"frequency_cm-1": 147, "symmetry": "Bg", "relative_intensity": null, "raman_active": false, "kinetic_energy": "O 63%, B 25%", "motion": "shifts B₃O₆ groups"}, {"frequency_cm-1": 148, "symmetry": "Au (∥ c)", "relative_intensity": 0, "raman_active": false, "kinetic_energy": "In 46%, O 41%"}, {"frequency_cm-1": 162, "symmetry": "Bu", "relative_intensity": null, "raman_active": false, "kinetic_energy": "O 57%, In 25%, B 16%"}, {"frequency_cm-1": 163, "symmetry": "E1g", "relative_intensity": null, "raman_active": true, "kinetic_energy": "O 86%"}, {"frequency_cm-1": 164, "symmetry": "Ag", "relative_intensity": null, "raman_active": true, "kinetic_energy": "O 72%, B 28%", "motion": "shifts B₃O₆ groups"}, {"frequency_cm-1": 164, "symmetry": "E1u (⊥ c)", "relative_intensity": 5, "raman_active": false, "kinetic_energy": "O 54%, Ba 28%, B 17%", "motion": "shifts B₃O₆ groups"}, {"frequency_cm-1": 164, "symmetry": "E2g", "relative_intensity": null, "raman_active": true, "kinetic_energy": "O 55%, Ba 28%, B 17%", "motion": "shifts B₃O₆ groups"}, {"frequency_cm-1": 171, "symmetry": "E2u", "relative_intensity": null, "raman_active": false, "kinetic_energy": "O 84%"}, {"frequency_cm-1": 175, "symmetry": "Au (∥ c)", "relative_intensity": 0, "raman_active": false, "kinetic_energy": "O 72%, B 25%", "motion": "shifts B₃O₆ groups"}, {"frequency_cm-1": 180, "symmetry": "Bg", "relative_intensity": null, "raman_active": false, "kinetic_energy": "O 75%, B 25%", "motion": "shifts B₃O₆ groups"}, {"frequency_cm-1": 182, "symmetry": "E1g", "relative_intensity": null, "raman_active": true, "kinetic_energy": "O 92%", "motion": "bends B₃O₆ groups"}, {"frequency_cm-1": 188, "symmetry": "E2g", "relative_intensity": null, "raman_active": true, "kinetic_energy": "O 88%", "motion": "bends B₃O₆ groups"}, {"frequency_cm-1": 189, "symmetry": "E2u", "relative_intensity": null, "raman_active": false, "kinetic_energy": "O 67%, In 28%"}, {"frequency_cm-1": 194, "symmetry": "Bu", "relative_intensity": null, "raman_active": false, "kinetic_energy": "O 87%", "motion": "turns B₃O₆ groups"}, {"frequency_cm-1": 195, "symmetry": "E1u (⊥ c)", "relative_intensity": 5, "raman_active": false, "kinetic_energy": "O 63%, In 32%"}, {"frequency_cm-1": 197, "symmetry": "Au (∥ c)", "relative_intensity": 0, "raman_active": false, "kinetic_energy": "O 86%", "motion": "turns B₃O₆ groups"}, {"frequency_cm-1": 197, "symmetry": "Ag", "relative_intensity": null, "raman_active": true, "kinetic_energy": "O 89%", "motion": "turns B₃O₆ groups"}, {"frequency_cm-1": 201, "symmetry": "Bg", "relative_intensity": null, "raman_active": false, "kinetic_energy": "O 88%", "motion": "turns B₃O₆ groups"}, {"frequency_cm-1": 217, "symmetry": "E1g", "relative_intensity": null, "raman_active": true, "kinetic_energy": "O 86%", "motion": "turns B₃O₆ groups"}, {"frequency_cm-1": 227, "symmetry": "E2u", "relative_intensity": null, "raman_active": false, "kinetic_energy": "O 87%"}, {"frequency_cm-1": 229, "symmetry": "Ag", "relative_intensity": null, "raman_active": true, "kinetic_energy": "O 83%", "motion": "turns B₃O₆ groups"}, {"frequency_cm-1": 229, "symmetry": "Bu", "relative_intensity": null, "raman_active": false, "kinetic_energy": "O 82%, B 15%", "motion": "turns B₃O₆ groups"}, {"frequency_cm-1": 229, "symmetry": "E2g", "relative_intensity": null, "raman_active": true, "kinetic_energy": "O 89%"}, {"frequency_cm-1": 246, "symmetry": "E1g", "relative_intensity": null, "raman_active": true, "kinetic_energy": "O 94%", "motion": "bends B₃O₆ groups"}, {"frequency_cm-1": 265, "symmetry": "E1u (⊥ c)", "relative_intensity": 2, "raman_active": false, "kinetic_energy": "O 77%"}, {"frequency_cm-1": 268, "symmetry": "E2u", "relative_intensity": null, "raman_active": false, "kinetic_energy": "O 80%"}, {"frequency_cm-1": 275, "symmetry": "Au (∥ c)", "relative_intensity": 4, "raman_active": false, "kinetic_energy": "O 93%", "motion": "bends B₃O₆ groups"}, {"frequency_cm-1": 294, "symmetry": "Bg", "relative_intensity": null, "raman_active": false, "kinetic_energy": "O 89%", "motion": "bends B₃O₆ groups"}, {"frequency_cm-1": 329, "symmetry": "Au (∥ c)", "relative_intensity": 1, "raman_active": false, "kinetic_energy": "O 71%, In 21%"}, {"frequency_cm-1": 341, "symmetry": "Bg", "relative_intensity": null, "raman_active": false, "kinetic_energy": "O 89%"}, {"frequency_cm-1": 341, "symmetry": "Ag", "relative_intensity": null, "raman_active": true, "kinetic_energy": "O 89%"}, {"frequency_cm-1": 346, "symmetry": "Bu", "relative_intensity": null, "raman_active": false, "kinetic_energy": "O 68%, In 23%", "motion": "stretches In–O"}, {"frequency_cm-1": 406, "symmetry": "E2g", "relative_intensity": null, "raman_active": true, "kinetic_energy": "O 98%", "motion": "bends B₃O₆ groups"}, {"frequency_cm-1": 406, "symmetry": "E1u (⊥ c)", "relative_intensity": 3, "raman_active": false, "kinetic_energy": "O 98%", "motion": "bends B₃O₆ groups"}, {"frequency_cm-1": 418, "symmetry": "E1g", "relative_intensity": null, "raman_active": true, "kinetic_energy": "O 97%", "motion": "bends B₃O₆ groups"}, {"frequency_cm-1": 419, "symmetry": "E2g", "relative_intensity": null, "raman_active": true, "kinetic_energy": "O 97%", "motion": "bends B₃O₆ groups"}, {"frequency_cm-1": 425, "symmetry": "E2u", "relative_intensity": null, "raman_active": false, "kinetic_energy": "O 93%", "motion": "bends B₃O₆ groups"}, {"frequency_cm-1": 425, "symmetry": "E1u (⊥ c)", "relative_intensity": 3, "raman_active": false, "kinetic_energy": "O 94%", "motion": "bends B₃O₆ groups"}, {"frequency_cm-1": 486, "symmetry": "E2g", "relative_intensity": null, "raman_active": true, "kinetic_energy": "O 79%, B 21%", "motion": "bends B₃O₆ groups"}, {"frequency_cm-1": 486, "symmetry": "E1u (⊥ c)", "relative_intensity": 0, "raman_active": false, "kinetic_energy": "O 79%, B 21%", "motion": "bends B₃O₆ groups"}, {"frequency_cm-1": 499, "symmetry": "E1g", "relative_intensity": null, "raman_active": true, "kinetic_energy": "O 79%, B 21%", "motion": "bends B₃O₆ groups"}, {"frequency_cm-1": 500, "symmetry": "E2g", "relative_intensity": null, "raman_active": true, "kinetic_energy": "O 79%, B 21%", "motion": "bends B₃O₆ groups"}, {"frequency_cm-1": 508, "symmetry": "E2u", "relative_intensity": null, "raman_active": false, "kinetic_energy": "O 78%, B 20%", "motion": "bends B₃O₆ groups"}, {"frequency_cm-1": 509, "symmetry": "E1u (⊥ c)", "relative_intensity": 0, "raman_active": false, "kinetic_energy": "O 78%, B 20%", "motion": "bends B₃O₆ groups"}, {"frequency_cm-1": 596, "symmetry": "Bu", "relative_intensity": null, "raman_active": false, "kinetic_energy": "O 67%, B 33%", "motion": "bends B₃O₆ groups"}, {"frequency_cm-1": 597, "symmetry": "Ag", "relative_intensity": null, "raman_active": true, "kinetic_energy": "O 68%, B 32%", "motion": "bends B₃O₆ groups"}, {"frequency_cm-1": 598, "symmetry": "Au (∥ c)", "relative_intensity": 0, "raman_active": false, "kinetic_energy": "O 67%, B 33%", "motion": "bends B₃O₆ groups"}, {"frequency_cm-1": 600, "symmetry": "Bg", "relative_intensity": null, "raman_active": false, "kinetic_energy": "O 68%, B 32%", "motion": "bends B₃O₆ groups"}, {"frequency_cm-1": 612, "symmetry": "Ag", "relative_intensity": null, "raman_active": true, "kinetic_energy": "O 70%, B 30%", "motion": "bends B₃O₆ groups"}, {"frequency_cm-1": 612, "symmetry": "Bu", "relative_intensity": null, "raman_active": false, "kinetic_energy": "O 70%, B 30%", "motion": "bends B₃O₆ groups"}, {"frequency_cm-1": 640, "symmetry": "Ag", "relative_intensity": null, "raman_active": true, "kinetic_energy": "O 73%, B 27%", "motion": "bends B₃O₆ groups"}, {"frequency_cm-1": 640, "symmetry": "Bu", "relative_intensity": null, "raman_active": false, "kinetic_energy": "O 73%, B 27%", "motion": "bends B₃O₆ groups"}, {"frequency_cm-1": 660, "symmetry": "Au (∥ c)", "relative_intensity": 2, "raman_active": false, "kinetic_energy": "O 62%, B 38%", "motion": "bends B₃O₆ groups"}, {"frequency_cm-1": 663, "symmetry": "E1g", "relative_intensity": null, "raman_active": true, "kinetic_energy": "B 86%", "motion": "bends B₃O₆ groups"}, {"frequency_cm-1": 663, "symmetry": "E2u", "relative_intensity": null, "raman_active": false, "kinetic_energy": "B 85%", "motion": "bends B₃O₆ groups"}, {"frequency_cm-1": 663, "symmetry": "Bu", "relative_intensity": null, "raman_active": false, "kinetic_energy": "O 72%, B 27%", "motion": "bends B₃O₆ groups"}, {"frequency_cm-1": 664, "symmetry": "Bg", "relative_intensity": null, "raman_active": false, "kinetic_energy": "O 72%, B 28%", "motion": "bends B₃O₆ groups"}, {"frequency_cm-1": 664, "symmetry": "Ag", "relative_intensity": null, "raman_active": true, "kinetic_energy": "O 73%, B 27%", "motion": "bends B₃O₆ groups"}, {"frequency_cm-1": 684, "symmetry": "Au (∥ c)", "relative_intensity": 15, "raman_active": false, "kinetic_energy": "B 60%, O 40%", "motion": "bends B₃O₆ groups"}, {"frequency_cm-1": 685, "symmetry": "E1u (⊥ c)", "relative_intensity": 0, "raman_active": false, "kinetic_energy": "B 83%, O 17%", "motion": "bends B₃O₆ groups"}, {"frequency_cm-1": 686, "symmetry": "E2g", "relative_intensity": null, "raman_active": true, "kinetic_energy": "B 84%, O 16%", "motion": "bends B₃O₆ groups"}, {"frequency_cm-1": 699, "symmetry": "E2u", "relative_intensity": null, "raman_active": false, "kinetic_energy": "B 83%, O 17%", "motion": "bends B₃O₆ groups"}, {"frequency_cm-1": 700, "symmetry": "E1g", "relative_intensity": null, "raman_active": true, "kinetic_energy": "B 83%, O 17%", "motion": "bends B₃O₆ groups"}, {"frequency_cm-1": 734, "symmetry": "Bg", "relative_intensity": null, "raman_active": false, "kinetic_energy": "B 65%, O 35%", "motion": "bends B₃O₆ groups"}, {"frequency_cm-1": 742, "symmetry": "Ag", "relative_intensity": null, "raman_active": true, "kinetic_energy": "B 67%, O 33%", "motion": "bends B₃O₆ groups"}, {"frequency_cm-1": 752, "symmetry": "Bg", "relative_intensity": null, "raman_active": false, "kinetic_energy": "B 70%, O 30%", "motion": "bends B₃O₆ groups"}, {"frequency_cm-1": 758, "symmetry": "Au (∥ c)", "relative_intensity": 0, "raman_active": false, "kinetic_energy": "B 68%, O 32%", "motion": "bends B₃O₆ groups"}, {"frequency_cm-1": 758, "symmetry": "Bu", "relative_intensity": null, "raman_active": false, "kinetic_energy": "B 61%, O 39%", "motion": "bends B₃O₆ groups"}, {"frequency_cm-1": 784, "symmetry": "Ag", "relative_intensity": null, "raman_active": true, "kinetic_energy": "O 99%", "motion": "stretches B–O symmetrically"}, {"frequency_cm-1": 785, "symmetry": "Au (∥ c)", "relative_intensity": 0, "raman_active": false, "kinetic_energy": "O 99%"}, {"frequency_cm-1": 785, "symmetry": "Bg", "relative_intensity": null, "raman_active": false, "kinetic_energy": "O 99%"}, {"frequency_cm-1": 785, "symmetry": "Bu", "relative_intensity": null, "raman_active": false, "kinetic_energy": "O 97%"}, {"frequency_cm-1": 786, "symmetry": "Ag", "relative_intensity": null, "raman_active": true, "kinetic_energy": "O 100%"}, {"frequency_cm-1": 786, "symmetry": "Bu", "relative_intensity": null, "raman_active": false, "kinetic_energy": "O 98%"}, {"frequency_cm-1": 964, "symmetry": "E1u (⊥ c)", "relative_intensity": 6, "raman_active": false, "kinetic_energy": "O 84%, B 16%", "motion": "stretches B–O"}, {"frequency_cm-1": 965, "symmetry": "E2g", "relative_intensity": null, "raman_active": true, "kinetic_energy": "O 86%", "motion": "stretches B–O"}, {"frequency_cm-1": 969, "symmetry": "E2u", "relative_intensity": null, "raman_active": false, "kinetic_energy": "O 85%, B 15%", "motion": "stretches B–O"}, {"frequency_cm-1": 971, "symmetry": "E1g", "relative_intensity": null, "raman_active": true, "kinetic_energy": "O 87%", "motion": "stretches B–O"}, {"frequency_cm-1": 977, "symmetry": "E1u (⊥ c)", "relative_intensity": 0, "raman_active": false, "kinetic_energy": "O 86%", "motion": "stretches B–O"}, {"frequency_cm-1": 978, "symmetry": "E2g", "relative_intensity": null, "raman_active": true, "kinetic_energy": "O 87%", "motion": "stretches B–O"}, {"frequency_cm-1": 1117, "symmetry": "Bu", "relative_intensity": null, "raman_active": false, "kinetic_energy": "B 52%, O 48%", "motion": "stretches B–O antisymmetrically"}, {"frequency_cm-1": 1117, "symmetry": "Au (∥ c)", "relative_intensity": 0, "raman_active": false, "kinetic_energy": "B 52%, O 48%", "motion": "stretches B–O antisymmetrically"}, {"frequency_cm-1": 1118, "symmetry": "Ag", "relative_intensity": null, "raman_active": true, "kinetic_energy": "B 52%, O 48%", "motion": "stretches B–O antisymmetrically"}, {"frequency_cm-1": 1118, "symmetry": "Bg", "relative_intensity": null, "raman_active": false, "kinetic_energy": "B 52%, O 48%", "motion": "stretches B–O antisymmetrically"}, {"frequency_cm-1": 1125, "symmetry": "Bu", "relative_intensity": null, "raman_active": false, "kinetic_energy": "B 51%, O 49%", "motion": "stretches B–O antisymmetrically"}, {"frequency_cm-1": 1125, "symmetry": "Ag", "relative_intensity": null, "raman_active": true, "kinetic_energy": "B 51%, O 49%", "motion": "stretches B–O antisymmetrically"}, {"frequency_cm-1": 1219, "symmetry": "E1u (⊥ c)", "relative_intensity": 12, "raman_active": false, "kinetic_energy": "B 66%, O 34%", "motion": "stretches B–O"}, {"frequency_cm-1": 1228, "symmetry": "E2g", "relative_intensity": null, "raman_active": true, "kinetic_energy": "B 67%, O 33%", "motion": "stretches B–O"}, {"frequency_cm-1": 1233, "symmetry": "E2u", "relative_intensity": null, "raman_active": false, "kinetic_energy": "B 65%, O 35%", "motion": "stretches B–O"}, {"frequency_cm-1": 1251, "symmetry": "E1g", "relative_intensity": null, "raman_active": true, "kinetic_energy": "B 67%, O 33%", "motion": "stretches B–O"}, {"frequency_cm-1": 1260, "symmetry": "E1u (⊥ c)", "relative_intensity": 95, "raman_active": false, "kinetic_energy": "B 66%, O 34%", "motion": "stretches B–O"}, {"frequency_cm-1": 1269, "symmetry": "E2g", "relative_intensity": null, "raman_active": true, "kinetic_energy": "B 66%, O 34%", "motion": "stretches B–O"}, {"frequency_cm-1": 1388, "symmetry": "E2g", "relative_intensity": null, "raman_active": true, "kinetic_energy": "B 73%, O 27%", "motion": "stretches B–O"}, {"frequency_cm-1": 1388, "symmetry": "E1g", "relative_intensity": null, "raman_active": true, "kinetic_energy": "B 73%, O 27%", "motion": "stretches B–O"}, {"frequency_cm-1": 1404, "symmetry": "E1u (⊥ c)", "relative_intensity": 100, "raman_active": false, "kinetic_energy": "B 72%, O 28%", "motion": "stretches B–O"}, {"frequency_cm-1": 1407, "symmetry": "E2u", "relative_intensity": null, "raman_active": false, "kinetic_energy": "B 72%, O 27%", "motion": "stretches B–O"}, {"frequency_cm-1": 1430, "symmetry": "E2g", "relative_intensity": null, "raman_active": true, "kinetic_energy": "B 72%, O 28%", "motion": "stretches B–O"}, {"frequency_cm-1": 1432, "symmetry": "E1u (⊥ c)", "relative_intensity": 11, "raman_active": false, "kinetic_energy": "B 72%, O 28%", "motion": "stretches B–O"}, {"frequency_cm-1": 1502, "symmetry": "Bu", "relative_intensity": null, "raman_active": false, "kinetic_energy": "B 75%, O 25%", "motion": "stretches B–O"}, {"frequency_cm-1": 1508, "symmetry": "Au (∥ c)", "relative_intensity": 0, "raman_active": false, "kinetic_energy": "B 75%, O 25%", "motion": "stretches B–O"}, {"frequency_cm-1": 1521, "symmetry": "Ag", "relative_intensity": null, "raman_active": true, "kinetic_energy": "B 75%, O 25%", "motion": "stretches B–O"}, {"frequency_cm-1": 1530, "symmetry": "Bg", "relative_intensity": null, "raman_active": false, "kinetic_energy": "B 74%, O 26%", "motion": "stretches B–O"}, {"frequency_cm-1": 1544, "symmetry": "Bu", "relative_intensity": null, "raman_active": false, "kinetic_energy": "B 75%, O 25%", "motion": "stretches B–O"}, {"frequency_cm-1": 1547, "symmetry": "Ag", "relative_intensity": null, "raman_active": true, "kinetic_energy": "B 74%, O 26%", "motion": "stretches B–O"}]}}, "structure": {"cell": {"a": 7.169, "c": 16.518}, "sites": [["Ba", "2a", 0, 0, 0.25], ["Ba", "4f", "1/3", "2/3", 0.1276], ["In", "2b", 0, 0, 0], ["B", "6h", 0.4945, 0.1153, 0.25], ["B", "12i", 0.1672, 0.446, 0.5788], ["O", "6h", 0.0839, 0.4155, 0.25], ["O", "6h", 0.4567, 0.2899, 0.25], ["O", "12i", 0.0067, 0.2438, 0.5796], ["O", "12i", 0.1208, 0.6147, 0.5783]], "relaxed_in": "r²SCAN", "starting_structure": "a calculated one from the Materials Project"}, "ground_state": {"method": "r²SCAN", "program": "dft", "energy_above_hull_meV_per_atom": 4, "magnetic_order": "none"}, "notes_on_the_results": {"notes": ["The second strongest line, at 1260 cm⁻¹, is 95% as strong as the strongest, so a small error could make them change places. No line or strength counts as a value, since the structure is unstable.", "The Born charges, as means over directions and each element's atoms, are 2.73 for Ba, 3.47 for In, 2.14 for B and −1.72 for O. A line's dipole needn't follow from the mean Born charges, since their principal values run from 0.94 to 3.18 for B and from −2.66 to −0.81 for O.", "An imaginary frequency means that in r²SCAN the crystal would distort along that vibration. Moving the atoms along the vibration at 34i cm⁻¹ would lower the space group to P6_3."]}, "run_times": {"this_property": ["r²SCAN DFPT Γ-point phonons, permittivity and Born charges with their ground state (62 atoms, 32 k-points, further k-points of its own for the field's response): 6.0 min on 16 vCPUs (AMD EPYC)."]}}